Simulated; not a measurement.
{"formula": "Cs2CdSn3Se8", "space_group": "P2_12_12_1", "property": "point defect", "of": {"defect": "Se vacancy", "site": ["Se", "4a", 0.0337, 0.8682, 0.4587]}, "method": {"name": "r²SCAN+rVV10 supercell at one k-point, searched from several starting structures in PBEsol, corrected for its size, and set against HSE06's band edges", "program": "VASP 6.6.1, with our DFT code for the band edges and the permittivity, and pydefect 0.10.1 for the correction", "known_error": "Seven anion vacancies' levels were 0.6 eV from measured ones on average; formation energies were 0.5 eV off for Schottky and Frenkel pairs, nearly all in halides, and a like calculation of neutral oxygen vacancies was 0.8 eV off."}, "notes": ["The remaining notes are on the crystal's structure and ground state.", "The gap in r²SCAN+rVV10 is typically 20 to 30% too narrow, by our tests."], "caution": "Some of these results are doubtful; see the notes after them.", "values": {"host_band_gap_eV": 2.02, "stable_charges": [2, 1, 0], "further_charges_may_be_stable": true, "transition_levels": [{"charges": "+2/+1", "above_valence_band_eV": 0.27, "below_conduction_band_eV": 1.74}, {"charges": "+1/0", "above_valence_band_eV": 0.3, "below_conduction_band_eV": 1.71}], "formation_energy_with_fermi_level_at_valence_band_top_eV": {"+2": 0.14, "+1": 0.41, "0": 0.71}, "formation_energy_with_fermi_level_in_mid_gap_eV": 0.71, "growth_for_these_energies": {"favours_the_defect": "most", "chemical_potentials_from_elements_at_0_K_eV": {"Se": -0.48}, "in_equilibrium_with": ["solid CdSe from the Materials Project", "solid SnSe from the Materials Project", "solid CsSnSe₂ from Alexandria"]}, "opposite_growth": {"chemical_potentials_from_elements_at_0_K_eV": {"Se": 0.0}, "in_equilibrium_with": ["elemental Se"], "adds_to_formation_energy_eV": 0.49}, "unpaired_electrons": {"+2": 0, "+1": 1, "0": 0}, "capture_of_a_carrier": {"charge_before": 1, "captures": "electron", "zero_phonon_line_eV": 1.71, "relaxation_energy_eV": 0.77, "mean_phonon_energy_meV": 14, "huang_rhys_factor": 54.2, "classical_barrier_to_nonradiative_capture_eV": 0.29, "emission_peak_if_radiative_eV": 0.94, "emission_width_at_300_K_eV": 0.48}}, "structure": {"cell": {"a": 7.962, "b": 12.67, "c": 18.559}, "sites": [["Cs", "4a", 0.2442, 0.1844, 0.1565], ["Cs", "4a", 0.249, 0.8787, 0.0499], ["Cd", "4a", 0.0169, 0.9978, 0.3461], ["Sn", "4a", 0.0077, 0.479, 0.6535], ["Sn", "4a", 0.2341, 0.4258, 0.9847], ["Sn", "4a", 0.2393, 0.4433, 0.3231], ["Se", "4a", 0.0088, 0.1163, 0.9499], ["Se", "4a", 0.0151, 0.107, 0.7376], ["Se", "4a", 0.0253, 0.8751, 0.2298], ["Se", "4a", 0.0337, 0.8682, 0.4587], ["Se", "4a", 0.2358, 0.6323, 0.1588], ["Se", "4a", 0.2352, 0.6239, 0.9542], ["Se", "4a", 0.2411, 0.8596, 0.8506], ["Se", "4a", 0.2411, 0.6418, 0.3546]], "relaxed_in": "r²SCAN+rVV10", "starting_structure": "a measured one from the Crystallography Open Database"}, "ground_state": {"method": "r²SCAN+rVV10", "program": "our DFT code", "energy_above_hull_meV_per_atom": 0, "magnetic_order": "none"}, "notes_on_the_results": {"notes": ["Charges from +2 to 0 were calculated, in a supercell of 112 atoms whose images lie 15.0 Å apart. There, at one mean-value k-point, away from Γ, VASP relaxed nine defect structures with PBEsol, and then, with r²SCAN+rVV10, the best at each charge that the defect held. A relaxation stops, often at its first step in the second functional, once it is predicted to gain under 4 meV more in the first or 8 meV in the second, and that gain is counted. One that runs out of steps may have up to 50 meV left. The size correction (after Kumagai and Oba) uses a static permittivity taken as 7.8 to 11.7 by axis. In our DFT code's perturbation theory with r²SCAN a polar vibration is too near zero in frequency to fix the permittivity, and that vibration is taken as real and very soft. Of three sites it is on the one that is lowest at a charge of +2, by 0.44 and 0.59 eV in PBEsol. Its other charges were started only there, and on another site its levels may differ. Of the eight sites that Se has, only three were calculated.", "Aligned by the mean electrostatic potential, HSE06's valence-band top lies 0.27 eV below r²SCAN+rVV10's, and its conduction-band bottom 0.23 eV above r²SCAN+rVV10's, whose gap is 1.52 eV with the supercell's settings. These values leave out spin–orbit coupling, which narrows the ground state's gap by 0.08 eV. Unless it is said below, a deep level stays put while those edges move, so its depth changes by that edge's shift.", "At a charge of +2, its nearest Sn (at first 2.49 Å away) moves about 0.6 Å outwards, and its nearest Cd (at first 2.66 Å away) moves about 0.7 Å outwards, and two Se have formed a bond of 2.56 Å. At a charge of +1, with one unpaired electron and 68% of the atoms' spin on one Sn and two Se, its nearest Sn (at first 2.49 Å away) moves by under 0.05 Å on average, and its nearest Cd (at first 2.66 Å away) moves about 0.65 Å outwards. At a charge of 0, its nearest Sn (at first 2.49 Å away) moves about 0.45 Å inwards, and its nearest Cd (at first 2.66 Å away) moves about 0.05 Å inwards.", "At a charge of +1 the defect can capture an electron from the conduction-band bottom, which frees 1.71 eV. The atoms then move, by 17.1 amu^½ Å in mass-weighted distance, and give 0.77 eV to phonons, so the emission peaks at 0.94 eV. Of that relaxation, 0.08 eV is the correction for the cell's size, mostly for the ions' polarisation beyond it. The motion and its forces are only those within the cell. By the forces that set off that motion, the phonons' mean energy is 14 meV, and so the Huang–Rhys factor is 54. That makes the band 0.25 eV wide at half its height in the cold, and 0.48 eV at 300 K. The two states' parabolas cross 0.29 eV up, which is the classical barrier to capture without light. Any error in HSE06's gap passes into these energies. Stiff modes rule the phonons' mean energy, so the Huang–Rhys factor is a lower bound. In our tests in GaN, this method's emission peaks were 0.15 to 0.9 eV too low.", "No run was made at a negative charge, since the search stops where PBEsol shows no level of the defect's own for more electrons, so such a state isn't ruled out. That near the valence-band top, and at so high a charge, (+2/+1) may not lie in the gap at all, given the error of the correction for the cell's size.", "The charge +1 is stable by only 0.01 eV, which is within this method's error, so it may not be stable at all."]}, "run_times": {"this_property": ["Our DFT code, r²SCAN single point, 2 runs (56 atoms): 22 s (6 k-points) and 2.6 min (24 k-points) on 16 vCPUs.", "Our DFT code, r²SCAN single point with band energies, 3 runs (56 atoms, 6 k-points): from 2.4 min (bands at 27 k-points) to 6.4 min (bands at 14 k-points) on 16 vCPUs (Intel Xeon), summing to 13 min.", "Our DFT code, HSE06 single point with band energies (56 atoms, 4 k-points, bands at 1 k-point): 24 min on 32 vCPUs (Intel Xeon).", "Our DFT code, r²SCAN single point with band energies (56 atoms, 18 k-points, bands at 4 k-points): 55 s on 16 vCPUs (AMD EPYC).", "Our DFT code, r²SCAN DFPT Γ-point phonons, permittivity and Born charges with their ground state (56 atoms, 12 k-points, 24-point k-mesh for the density and further k-points of its own for the field's response): 31 min on 16 vCPUs (AMD EPYC).", "pydefect, finite-size charge corrections, 9 runs: 2 to 3 s each on 4 vCPUs, summing to 24 s.", "Its runs, timed or not, include those on the perfect crystal, and any on an element, but not those behind its hull of competing phases."]}}